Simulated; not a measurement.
{"formula": "Zr3Rh2PtZn3", "space_group": "P-62m", "property": "electric field gradients and quadrupole couplings", "method": {"name": "r²SCAN", "program": "dft", "known_error": "These runs use's own PAW data, which differ from the ground state's."}, "notes": ["The gradients are for atoms at rest. Vzz is the tensor's principal value of largest size. A coupling is the size of eQVzz/h, for the isotope's tabulated quadrupole moment Q (Stone, IAEA, INDC(NDS)-0833, 2021).", "Spin–orbit coupling is left out, which can move the gradients at and beside Pt. In our tests it moved some heavy elements' by next to nothing, and Bi's in Bi₂Se₃ by over half.", "We haven't compared a gradient at Pt with measurement, so the known error doesn't cover it."], "caution": "Some of these results are doubtful; see the notes after them.", "structure": {"cell": {"a": 7.123, "c": 3.474}, "sites": [["Zr", "3f", 0.4033, 0, 0], ["Rh", "2d", "1/3", "2/3", 0.5], ["Pt", "1a", 0, 0, 0], ["Zn", "3g", 0.7334, 0, 0.5]], "relaxed_in": "r²SCAN", "starting_structure": "a calculated one from the Open Quantum Materials Database"}, "values": {"sites": {"Zr": {"Vzz_1e21_V_per_m2": -2.19, "asymmetry": 0.85, "isotope": "91Zr", "quadrupole_coupling_size_MHz": 9.34, "highest_NQR_line_MHz": 2.53}, "Rh": {"Vzz_1e21_V_per_m2": 12.9, "asymmetry": 0.0}, "Pt": {"Vzz_1e21_V_per_m2": 13.7, "asymmetry": 0.0, "Vzz_axis": "along c"}, "Zn": {"Vzz_1e21_V_per_m2": 1.24, "asymmetry": 0.27, "isotope": "67Zn", "quadrupole_coupling_size_MHz": 3.67, "highest_NQR_line_MHz": 1.09}}}, "ground_state": {"method": "r²SCAN", "program": "dft", "energy_above_hull_meV_per_atom": 44, "magnetic_order": "none"}, "notes_on_the_results": {"notes": ["By Löwdin's projections in the DFT code, Pt's d orbitals hold 9.21 electrons, and dxy + dx²−y² − (dxz + dyz)/2 − dz² is −0.09, with z along the axis of Vzz. These counts move charge from anions to cations, so they compare only between sites with like neighbours, and to about 0.03 electron. A positive imbalance makes Vzz more positive, but uneven p orbitals, which aren't counted, often outweigh it.", "The gradient at Pt is what is left of large parts that cancel.", "At Zr, Rh and Zn, a coarser mesh of k-points may change the gradient by up to a quarter, or by 0.04 × 10²¹ V/m² where it is small.", "Where the asymmetry is near 1, Vzz's sign and axis say little."]}, "run_times": {"this_property": ["r²SCAN single point with electric field gradients (9 atoms, 3,456 k-points): 2.5 min on 4 vCPUs (Intel Xeon).", "r²SCAN single point with electric field gradients on a coarser k-mesh as a check (9 atoms, 1,458 k-points): 34 s on 4 vCPUs (Intel Xeon).", "r²SCAN single point (9 atoms, 686 k-points): 35 s on 4 vCPUs (AMD EPYC).", "Together these used 15 vCPU-minutes."]}}